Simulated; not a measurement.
{"formula": "Mg2ZrZn3", "space_group": "P4/mmm", "property": "optical response and colour of a metal", "method": {"name": "r²SCAN", "program": "dft", "known_error": "In our tests on 21 metals, its reflectance near 633 nm missed the measured one by 4 percentage points in the median, but by 19 to 28 in copper, TiN and AuAl₂, and in an earlier test by 38 in VN."}, "notes": ["The spectrum is that of independent particles, without local fields or spin–orbit coupling. The free electrons' damping isn't calculated, but taken as 0.1 eV. The transitions between bands are smeared by 0.1 eV, and their lifetimes, which would smooth peaks and dips, are left out.", "A reflectance is a flat surface's at normal incidence, and the colour is that of its mirror reflection in daylight. They and ε are means over polarisations. The film is free-standing and has that mean ε, and the sunlight is AM1.5G. The sphere is far smaller than the wavelength, and a value for a range is a mean over photon energy. The dip is the lowest clear local minimum from 390 to 750 nm, and its place is only rough.", "The lowest plasmon is taken as the first energy at which ε₁ rises through zero with an ε₂ under 2, or under 5 if that zero is sharp. The strongest peak of energy loss can lie far higher. Over 8 eV ε₁ often grazes zero, so the plasmon can be many eV wide, and another zero could have counted. Its energy hasn't been tested against measurement."], "structure": {"cell": {"a": 3.197, "c": 10.273}, "sites": [["Mg", "2g", 0, 0, 0.3365], ["Zr", "1a", 0, 0, 0], ["Zn", "1d", 0.5, 0.5, 0.5], ["Zn", "2h", 0.5, 0.5, 0.176]], "relaxed_in": "r²SCAN", "starting_structure": "a calculated one from the Alexandria database"}, "values": {"unscreened_plasma_energy_of_free_electrons_eV": 4.67, "least_unscreened_plasma_energy_over_polarisations_eV": 3.55, "polarisation_of_plasmon_and_onset": "across c", "lowest_plasmon_eV": 14.04, "interband_onset_eV": null, "reflectance_percent": {"450 nm": 61, "550 nm": 59, "633 nm": 62, "650 nm": 62}, "permittivity_at_633_nm": {"ε1": -6.3, "ε2": 23}, "dip_in_reflectance": {"wavelength_nm": 420, "reflectance_percent": 58}, "interband_ε2": {"0.5 eV": 78, "0.75 eV": 58, "1 eV": 69, "1.25 eV": 35, "1.5 eV": 27, "2 eV": 22, "3 eV": 18, "5 eV": 3.4}, "plasmonic_quality_−ε1/ε2_at_633_nm": 0.27, "colour_CIELAB": {"L*": 82, "a*": 1, "b*": -1, "C*": 1}, "sunlight_absorbed_by_an_opaque_piece_percent": 33, "daylight_through_a_10_nm_film_percent": 19, "width_of_hyperbolic_range_eV": 0.0, "absorption_of_a_small_sphere_in_water_um2_per_um3": {"400 to 700 nm": 13, "700 to 1350 nm": 3.8}, "mean_interband_ε2_from_800_to_2500_nm": 51}, "ground_state": {"method": "r²SCAN", "program": "dft", "energy_above_hull_meV_per_atom": 60, "magnetic_order": "none"}, "notes_on_the_results": {"notes": ["The free electrons' plasma energy is 4.67 eV (5.1 across c and 3.6 along c). The plasmon is given for light polarised across c, where the crystal conducts best. With the transitions between bands, the lowest plasmon lies at 14.04 eV, where that polarisation's ε₁ rises through zero and ε₂, with the free electrons' part, is 0.37.", "For light polarised across c, the ε₂ of the transitions between bands is already over 1 at 0.3 eV, the lowest energy that is looked at, so no onset is given. A clear window, in which it stays under 1 just above the plasmon, is looked for only where the plasmon lies under 5 eV.", "The absorption of a small sphere of it in water has no strong, clear peak between 0.5 and 5 eV, but rises to 72 μm² per μm³ by 5 eV. The sphere's plasmon needs ε₁ near −3.5 and a small ε₂.", "From 1.33 eV to 1.76 eV, ε₁ is negative for one polarisation and positive for another, and that is the widest of several such stretches. But to count as hyperbolic it has to be larger in size than ε₂ in both, and no such range is 0.05 eV wide. Within that stretch it comes nearest at 1.48 eV, where ε is −20 + 25i across c and 4.0 + 33i along c."]}, "run_times": {"this_property": ["r²SCAN single point with independent-particle optics (6 atoms, 588 k-points, 147-point k-mesh for the optics, 73 bands, k·p interpolation between the k-points): 39 s on 4 vCPUs (AMD EPYC)."]}}